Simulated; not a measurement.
{"formula": "Na2NpVO6", "space_group": "C2/m", "property": "refractive index and optical absorption", "method": {"name": "r²SCAN by independent particles, moved to HSE06's gap, without excitons, local fields, phonons or spin–orbit coupling", "program": "dft", "known_error": "We have no test on magnets, and in our tests on 54 other crystals with direct gaps over 1.2 eV, it missed the refractive index measured below the gap by 3% on average."}, "notes": ["Spin–orbit coupling, which is left out, splits a partly filled f shell, and may change the gap and this spectrum markedly.", "The onsets share the error of HSE06's gap. We have no test on such magnets, and in our tests on four magnetic dioxides of actinides HSE06 missed the measured gap by 0.3 eV on average.", "The remaining notes are on the crystal's structure and ground state.", "A partly filled 5f shell has several states in r²SCAN, and a calculation can end in one that is up to 0.1 eV per atom above the lowest, with another gap and another ranking of the magnetic orders.", "The ground state's moments on neptunium are the spins alone, without the orbital moments that spin–orbit coupling brings. The real moments on neptunium, and their order, may be quite different, or they may vanish.", "r²SCAN puts the filled 5f levels of neptunium too high and the empty ones too low, so the real gap may be much wider than r²SCAN's, as it was by 1.5 to 2 eV in our tests of three dioxides.", "r²SCAN can choose the wrong magnetic order, or give one to a crystal that really has none."], "caution": "Some of these results are doubtful; see the notes after them.", "values": {"refractive_index_at_long_wavelengths": 2.28, "electronic_permittivity": 5.21, "refractive_index_at_589_nm": 2.44, "refractive_index_at_589_nm_by_polarisation": {"at 57° from c": 2.34, "nearly perpendicular to the ac plane": 2.46, "at 23° from a": 2.5}, "birefringence_at_long_wavelengths": 0.132, "birefringence_at_589_nm": 0.161, "abbe_number": null, "onset_of_direct_absorption_at_1_per_μm_eV": 2.73, "onset_above_band_gap_eV": 0.1, "onset_of_direct_absorption_at_10_per_μm_eV": 2.88, "direct_absorption_at_589_nm_per_μm": 0, "efficiency_of_an_ideal_solar_cell_0.5_μm_thick_by_direct_absorption_percent": 7.9}, "structure": {"cell": {"a": 9.469, "b": 5.6, "c": 5.52, "beta": 124.77}, "sites": [["Na", "4i", 0.2524, 0, 0.7656], ["Np", "2a", 0, 0, 0], ["V", "2d", 0, 0.5, 0.5], ["O", "4i", 0.2731, 0, 0.3585], ["O", "8j", 0.046, 0.2513, 0.7948]], "relaxed_in": "r²SCAN", "starting_structure": "a calculated one from the Alexandria database"}, "ground_state": {"method": "r²SCAN", "program": "dft", "energy_above_hull_meV_per_atom": 114, "magnetic_order": "antiferromagnetic", "kind_of_order_is_decided_in_this_method": false}, "notes_on_the_results": {"notes": ["Every transition is moved up by 1.93 eV, which makes the least direct gap 2.73 eV, as in HSE06. The band gap in HSE06 is 2.62 eV, and without phonons nothing is absorbed between the two.", "The transition across r²SCAN's least direct gap is weak: its Kane energy 2|p|²/m is 0.04 eV, as a mean over polarisations. No transition at that point up to 3.0 eV higher has a mean Kane energy of 1 eV.", "Some polarisation reaches 1 per μm at 2.73 eV, and at 2.82 eV all of them do, a spread of 0.09 eV. The first polarisation lies at 42° from b and the last at 47° from b, 88° apart.", "Up to 10 eV, the mean ε₂, smoothed by 0.1 eV, has peaks of 2.9 at 3.3 eV and 7.1 at 5.4 eV.", "The mean index rises by 0.1897 from 656 to 486 nm, for an Abbe number of 7.6, which doesn't count, since the crystal absorbs at or near those wavelengths.", "Sunlight (AM1.5G) offers 4.8 mA/cm² above the band gap of 2.62 eV, of which a film 500 nm thick on a mirror, with no reflection at its front, absorbs 3.7 by direct transitions. With only the radiative loss of a perfect absorber with that gap, a film's efficiency would be 7.9%. That is as uncertain as the absorption near the edge.", "The shift exceeds the gap that it corrects, so the strength of the absorption near the edge is uncertain. Where that absorption is strong, the index is uncertain too, even at long wavelengths. In a magnet one shift for all transitions is crude, and those within an ion's own shell, which colour many such crystals, are missing. Its magnetic order, with its orbitals, has less symmetry than the given structure, and so adds to any difference between polarisations. Domains, or warmth, would average that part out. With Np, spin–orbit coupling could lower the edge by anything from almost nothing to about 1.2 eV, and no value from this spectrum is corrected for that. If p, d or f levels of Np form a band edge, spin–orbit coupling mixes them, which can brighten a weak or forbidden transition, though not one that parity forbids, and can shrink the spread between polarisations. r²SCAN misplaces the f levels of Np, so the transitions from or to them are unreliable.", "The remaining notes are on the crystal's structure and ground state.", "The magnetic order is undecided, since the lowest states are too close to rank with confidence.", "The gap depends on the order: in r²SCAN and on the same k-points, another state, with a net moment of 2.0 μB per formula unit, has a gap that is 0.55 eV narrower."]}, "run_times": {"this_property": ["HSE06 single point with band energies, 2 runs (20 atoms, 32 k-points, bands at 2 k-points, spin-polarised): 3.5 to 5.8 min each on 16 vCPUs.", "PBEsol+U single point, 2 runs (20 atoms, 12 k-points, spin-polarised): 21 to 38 s each on 4 vCPUs (Intel Xeon).", "PBEsol+U search for the lowest filling of the orbitals (20 atoms, 12 k-points, spin-polarised, light settings): 2.7 min on 4 vCPUs (Intel Xeon).", "r²SCAN single point with independent-particle optics, 2 runs (20 atoms, 192 k-points, spin-polarised): 3.3 min (1 k-point for the optics, 60 empty bands) and 40 min (89 empty bands, k·p interpolation between the k-points) on 16 vCPUs (Intel Xeon).", "Together these used 14 vCPU-hours."]}}